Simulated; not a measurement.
{"series": "Ru(OH)* → Ru* + OH*, on the clean faces of conductors", "what_changes": "the face", "about": "These values are gathered from the members' own records, and the series may have further members that aren't given here. A pair of members is compared in the methods that have both. The methods disagree on it if two put it in opposite orders, each by more than any stated margin, and it's otherwise too close to tell if one is within that margin. Signs are counted likewise. A percentage is null where the mean size is within the margin. Agreement between methods doesn't show that they're right.", "quantities": [{"quantity": "the reaction's energy, in eV", "methods_and_checks": ["Plane-wave PAW DFT. rev-vdW-DF2 made the structures and vibrations, from starts that learned potentials proposed, and r²SCAN+rVV10, optB88-vdW and RPBE are single points on those structures. optB88-vdW is close kin to rev-vdW-DF2, so their agreement shows little, and RPBE has no dispersion, so it binds large fragments too weakly. A star marks what is adsorbed. Each fragment is alone in its cell on a clean face, where a film that grows is crowded and rough. Energies are electronic, with no zero-point energy unless they say so. Against 9 binding energies of H, O and small molecules on Ru, Rh and Ir, derived from measurements, the mean absolute error was 0.33 eV (29% of the mean size) in rev-vdW-DF2, 0.49 (43%) in r²SCAN+rVV10, 0.33 (29%) in optB88-vdW and 0.29 (25%) in RPBE. In rev-vdW-DF2, all of them were too strong. RPBE's error is mostly that of NH₃ and two alkanes, which it binds too weakly or not at all. In rev-vdW-DF2, 7 differences between them of over 0.2 eV (0.61 on average) were 25% off, and 100% had the right sign. So rev-vdW-DF2 missed our pass mark (0.2 eV and 25%, with differences under 50% off and 85% right in sign). Trends between faces are barely tested. No measured case had a halogen, a precursor or a large ligand, or was on Mo or a compound. In all 26 whole reactions that were checked against tabulated enthalpies (of metal halides, carbonyls and RuO₄), all four methods put the way from the gaseous precursor to the film too far uphill, by a mean 1.6 to 1.9 eV a molecule (47% to 57% of the mean size). Their spread doesn't show this error, and how it's shared among the steps is unknown."], "members": [{"member": "CsCl-type RuSi(110)", "rev-vdW-DF2": 0.4, "r²SCAN+rVV10": 0.28, "optB88-vdW": 0.24, "RPBE": 0.37}, {"member": "Ru(0001)", "rev-vdW-DF2": 0.32, "r²SCAN+rVV10": 0.28, "optB88-vdW": 0.33, "RPBE": 0.65}, {"member": "Ru(10-11)", "rev-vdW-DF2": 0.17, "r²SCAN+rVV10": 0.12, "optB88-vdW": 0.19, "RPBE": 0.48}, {"member": "Ru(10-15)", "rev-vdW-DF2": -0.08, "r²SCAN+rVV10": -0.05, "optB88-vdW": -0.1, "RPBE": -0.19}, {"member": "RuAl(100)", "rev-vdW-DF2": -0.47, "r²SCAN+rVV10": -0.44, "optB88-vdW": -0.53, "RPBE": -0.36}, {"member": "RuAl(110)", "rev-vdW-DF2": 0.05, "r²SCAN+rVV10": 0.03, "optB88-vdW": 0.01, "RPBE": 0.36}], "agreement": {"margin": 0.05, "all methods but RPBE": {"on_each_member's_sign": {"agree": 4, "disagree": 0, "too_close_to_tell": 2}, "on_each_pair's_order": {"agree": 13, "disagree": 1, "too_close_to_tell": 1}}, "all methods": {"on_each_member's_sign": {"agree": 4, "disagree": 0, "too_close_to_tell": 2}, "on_each_pair's_order": {"agree": 12, "disagree": 2, "too_close_to_tell": 1}}, "r²SCAN+rVV10 against rev-vdW-DF2": {"on_each_member's_sign": {"agree": 4, "disagree": 0, "too_close_to_tell": 2}, "on_each_pair's_order": {"agree": 14, "disagree": 0, "too_close_to_tell": 1}, "mean_difference": -0.0283, "mean_absolute_difference_as_percent_of_the_mean_size": 19.5, "mean_absolute_difference_in_changes_between_members_as_percent_of_their_mean_size": 17.8}, "optB88-vdW against rev-vdW-DF2": {"on_each_member's_sign": {"agree": 5, "disagree": 0, "too_close_to_tell": 1}, "on_each_pair's_order": {"agree": 13, "disagree": 1, "too_close_to_tell": 1}, "mean_difference": -0.0417, "mean_absolute_difference_as_percent_of_the_mean_size": 20.8, "mean_absolute_difference_in_changes_between_members_as_percent_of_their_mean_size": 19.9}, "RPBE against rev-vdW-DF2": {"on_each_member's_sign": {"agree": 5, "disagree": 0, "too_close_to_tell": 1}, "on_each_pair's_order": {"agree": 12, "disagree": 2, "too_close_to_tell": 1}, "mean_difference": 0.153, "mean_absolute_difference_as_percent_of_the_mean_size": 80.5, "mean_absolute_difference_in_changes_between_members_as_percent_of_their_mean_size": 60.3}}}, {"quantity": "the barrier, as the rise from the reactants to the highest of them, the top and the products, in eV", "methods_and_checks": ["Plane-wave PAW DFT. rev-vdW-DF2 made the structures and vibrations, from starts that learned potentials proposed, and r²SCAN+rVV10, optB88-vdW and RPBE are single points on those structures. optB88-vdW is close kin to rev-vdW-DF2, so their agreement shows little, and RPBE has no dispersion, so it binds large fragments too weakly. A star marks what is adsorbed. Each fragment is alone in its cell on a clean face, where a film that grows is crowded and rough. Energies are electronic, with no zero-point energy unless they say so. Against 15 barriers of small molecules on Ru, Rh, Ir and NiAl, derived from measurements (three are those of functionals that match molecular beams, one of them RPBE), the mean absolute error was 0.41 eV (46% of the mean size) in rev-vdW-DF2, 0.50 (55%) in r²SCAN+rVV10, 0.35 (39%) in optB88-vdW and 0.16 (18%) in RPBE. On average rev-vdW-DF2 put the 7 from the gas 0.56 eV (77%) too low, the 5 splittings on the surface 0.29 eV (31%) too low and the 3 recombinations 0.28 eV (22%) too high. In rev-vdW-DF2, 29 differences between them of over 0.2 eV (0.87 on average) were 58% off, and 86% had the right sign. So rev-vdW-DF2 missed our pass mark (0.2 eV and 25%, with differences under 50% off and 85% right in sign). RPBE met it. Trends between faces are barely tested. No measured case had a halogen, a precursor or a large ligand, or was on Mo or a silicide. In all 26 whole reactions that were checked against tabulated enthalpies (of metal halides, carbonyls and RuO₄), all four methods put the way from the gaseous precursor to the film too far uphill, by a mean 1.6 to 1.9 eV a molecule (47% to 57% of the mean size). Their spread doesn't show this error, and how it's shared among the steps is unknown."], "members": [{"member": "CsCl-type RuSi(110)", "note": "The top moves an atom of the slab by 0.85 Å, so it doesn't simply lie on the face as that was cut.", "rev-vdW-DF2": 0.8, "r²SCAN+rVV10": 0.63, "optB88-vdW": 0.66, "RPBE": 0.81}, {"member": "Ru(0001)", "rev-vdW-DF2": 0.83, "r²SCAN+rVV10": 0.84, "optB88-vdW": 0.81, "RPBE": 1.02}, {"member": "Ru(10-11)", "rev-vdW-DF2": 0.77, "r²SCAN+rVV10": 0.74, "optB88-vdW": 0.76, "RPBE": 1.0}, {"member": "Ru(10-15)", "rev-vdW-DF2": 0.54, "r²SCAN+rVV10": 0.62, "optB88-vdW": 0.5, "RPBE": 0.39}, {"member": "RuAl(100)", "rev-vdW-DF2": 0.21, "r²SCAN+rVV10": 0.23, "optB88-vdW": 0.15, "RPBE": 0.32}, {"member": "RuAl(110)", "rev-vdW-DF2": 0.55, "r²SCAN+rVV10": 0.53, "optB88-vdW": 0.49, "RPBE": 0.75}], "agreement": {"margin": 0.05, "all methods but RPBE": {"on_each_member's_sign": {"agree": 6, "disagree": 0}, "on_each_pair's_order": {"agree": 10, "disagree": 0, "too_close_to_tell": 5}}, "all methods": {"on_each_member's_sign": {"agree": 6, "disagree": 0}, "on_each_pair's_order": {"agree": 10, "disagree": 1, "too_close_to_tell": 4}}, "r²SCAN+rVV10 against rev-vdW-DF2": {"on_each_member's_sign": {"agree": 6, "disagree": 0}, "on_each_pair's_order": {"agree": 11, "disagree": 0, "too_close_to_tell": 4}, "mean_difference": -0.0183, "mean_absolute_difference_as_percent_of_the_mean_size": 8.9, "mean_absolute_difference_in_changes_between_members_as_percent_of_their_mean_size": 34.9}, "optB88-vdW against rev-vdW-DF2": {"on_each_member's_sign": {"agree": 6, "disagree": 0}, "on_each_pair's_order": {"agree": 11, "disagree": 0, "too_close_to_tell": 4}, "mean_difference": -0.055, "mean_absolute_difference_as_percent_of_the_mean_size": 8.9, "mean_absolute_difference_in_changes_between_members_as_percent_of_their_mean_size": 19.3}, "RPBE against rev-vdW-DF2": {"on_each_member's_sign": {"agree": 6, "disagree": 0}, "on_each_pair's_order": {"agree": 11, "disagree": 0, "too_close_to_tell": 4}, "mean_difference": 0.0983, "mean_absolute_difference_as_percent_of_the_mean_size": 24.1, "mean_absolute_difference_in_changes_between_members_as_percent_of_their_mean_size": 62.2}}}]}